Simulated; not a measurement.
{"formula": "SrAs2S4", "space_group": "Cc", "property": "phonon spectrum", "method": {"name": "harmonic phonons by finite displacements in r²SCAN+rVV10", "program": "Our DFT code for the forces and phonopy 4.13 for the interpolation, with our own scripts for the force constants and sums", "known_error": "In our tests of r²SCAN, 11 of 136 crystals with a measured structure had an imaginary mode, and in 7 crystals whose lowest mode was at 20i to 73i cm⁻¹, VASP's lay within 9 cm⁻¹ of it."}, "notes": ["The force constants are from frozen waves at 6 distinct wavevectors, on a superlattice that is at least 14 Å across.", "The LO–TO splitting is from Born charges and ε∞ found by perturbation theory in our DFT code with r²SCAN.", "The optical frequencies at Γ are without the shift of the longitudinal modes.", "The zone's boundary is listed only where a wave doubles the cell.", "The dispersion's lines are in the reciprocal axes of the conventional cell, and run from Γ up to the wave that doubles the primitive cell. A point with * is interpolated, which is least sure for the lowest branches, and can make a real mode imaginary. At ζ = 0 the longitudinal modes have their shift for that direction.", "A negative frequency is an imaginary one.", "Wavevectors q are in the reciprocal axes of the conventional cell.", "The remaining notes are on the crystal's structure and ground state.", "The gap in r²SCAN+rVV10 is typically 20 to 30% too narrow, by our tests."], "caution": "Some of these results are doubtful; see the notes after them.", "values": {"has_imaginary_modes": true, "most_imaginary_frequency_cm-1": -20, "most_imaginary_at": "q = (1, 0, 0)", "highest_frequency_cm-1": 402, "optical_frequencies_at_gamma_cm-1": [18, 30, 48, 65, 68, 77, 82, 91, 93, 100, 111, 112, 119, 121, 121, 128, 139, 144, 161, 165, 172, 181, 193, 204, 213, 228, 230, 281, 283, 291, 297, 314, 316, 332, 337, 380, 386, 390, 400], "highest_longitudinal_frequency_at_gamma_cm-1": 402, "frequencies_at_zone_boundary_cm-1": {"q = (1, 0, 0)": [-20, 14, 15, 36, 46, 56, 65, 68, 77, 83, 87, 98, 102, 105, 110, 114, 119, 125, 127, 137, 151, 153, 170, 170, 180, 198, 209, 213, 226, 230, 284, 287, 290, 296, 315, 316, 338, 344, 381, 386, 398, 402], "q = (1/2, 1/2, 1/2)": [17, 27, 38, 44, 51, 57, 63, 68, 73, 76, 79, 94, 101, 108, 109, 116, 118, 123, 135, 141, 148, 152, 166, 168, 192, 197, 209, 212, 225, 230, 283, 289, 294, 300, 313, 318, 333, 345, 380, 389, 396, 400], "q = (0, 0, 1/2)": [18, 18, 41, 41, 52, 52, 65, 65, 76, 76, 90, 90, 101, 101, 109, 109, 122, 122, 137, 137, 153, 153, 167, 167, 189, 189, 212, 212, 230, 230, 289, 289, 298, 298, 316, 316, 336, 336, 388, 388, 400, 400], "q = (1/2, 1/2, 0)": [19, 36, 40, 44, 48, 53, 56, 65, 74, 78, 86, 94, 101, 105, 111, 115, 117, 125, 130, 144, 152, 158, 163, 172, 186, 197, 207, 213, 227, 228, 282, 288, 292, 295, 315, 322, 334, 342, 381, 392, 397, 398], "q = (1, 0, 1/2)": [29, 29, 36, 36, 55, 55, 63, 63, 69, 69, 97, 97, 105, 105, 109, 109, 123, 123, 130, 130, 150, 150, 168, 168, 193, 193, 215, 215, 225, 225, 284, 284, 295, 295, 314, 314, 341, 341, 385, 385, 399, 399]}, "dispersion_cm-1": {"(ζ, 0, 0)": {"ζ = 0": [0, 0, 0, 18, 30, 53, 66, 68, 77, 83, 92, 99, 100, 112, 112, 120, 121, 123, 128, 139, 144, 161, 167, 172, 181, 197, 204, 214, 228, 237, 282, 283, 291, 303, 314, 322, 332, 339, 385, 390, 395, 400], "ζ = 1/2*": [20, 28, 38, 45, 48, 50, 63, 68, 73, 78, 85, 88, 102, 109, 113, 120, 120, 122, 126, 138, 149, 155, 167, 172, 182, 197, 208, 213, 227, 232, 282, 286, 292, 297, 316, 318, 335, 339, 384, 391, 397, 399], "ζ = 1": [-20, 14, 15, 36, 46, 56, 65, 68, 77, 83, 87, 98, 102, 105, 110, 114, 119, 125, 127, 137, 151, 153, 170, 170, 180, 198, 209, 213, 226, 230, 284, 287, 290, 296, 315, 316, 338, 344, 381, 386, 398, 402]}, "(0, ζ, 0)": {"ζ = 0": [0, 0, 0, 18, 37, 48, 65, 68, 78, 82, 91, 93, 100, 111, 112, 119, 121, 122, 128, 139, 144, 161, 165, 179, 182, 193, 213, 215, 230, 230, 281, 291, 292, 297, 317, 320, 337, 350, 380, 386, 397, 400], "ζ = 1/2*": [-17, 26, 32, 37, 44, 52, 58, 67, 72, 82, 85, 95, 97, 105, 112, 115, 123, 125, 130, 145, 155, 156, 164, 174, 183, 197, 209, 213, 227, 229, 283, 289, 290, 297, 315, 319, 337, 347, 380, 385, 397, 400], "ζ = 1": [-20, 14, 15, 36, 46, 56, 65, 68, 77, 83, 87, 98, 102, 105, 110, 114, 119, 125, 127, 137, 151, 153, 170, 170, 180, 198, 209, 213, 226, 230, 284, 287, 290, 296, 315, 316, 338, 344, 381, 386, 398, 402]}, "(0, 0, ζ)": {"ζ = 0": [0, 0, 0, 18, 30, 48, 65, 68, 77, 82, 92, 95, 100, 112, 115, 119, 121, 122, 128, 139, 147, 161, 166, 172, 181, 193, 204, 213, 228, 236, 283, 291, 297, 301, 314, 322, 332, 341, 382, 390, 400, 402], "ζ = 5/24*": [-17, 20, 22, 37, 41, 46, 63, 65, 76, 80, 88, 96, 99, 109, 110, 118, 121, 127, 128, 138, 150, 157, 166, 171, 185, 192, 206, 214, 228, 235, 283, 294, 295, 300, 314, 320, 332, 340, 384, 390, 400, 402], "ζ = 1/4*": [-17, 23, 25, 42, 43, 46, 63, 65, 74, 81, 87, 95, 100, 108, 109, 118, 120, 126, 130, 139, 151, 156, 166, 170, 185, 191, 207, 214, 228, 234, 284, 294, 294, 300, 314, 319, 332, 340, 384, 389, 400, 402], "ζ = 1/2": [18, 18, 41, 41, 52, 52, 65, 65, 76, 76, 90, 90, 101, 101, 109, 109, 122, 122, 137, 137, 153, 153, 167, 167, 189, 189, 212, 212, 230, 230, 289, 289, 298, 298, 316, 316, 336, 336, 388, 388, 400, 400]}}, "density_of_states": {"bin_width_cm-1": 25, "percent_of_modes": [3, 8, 9, 8, 13, 6, 8, 5, 5, 4, 0, 9, 5, 5, 0, 9, 1], "percent_imaginary": 0.6}, "mean_frequency_cm-1": null, "zero_point_energy_meV_per_atom": null, "vibrational_entropy_J_per_K_mol_atoms": null, "isochoric_heat_capacity_J_per_K_mol_atoms": null}, "structure": {"cell": {"a": 11.285, "b": 9.164, "c": 8.833, "beta": 128.68}, "sites": [["Sr", "4a", 0, 0.1229, 0], ["As", "4a", 0.0157, 0.4831, 0.2324], ["As", "4a", 0.2811, 0.2436, 0.8323], ["S", "4a", 0.1671, 0.4025, 0.1726], ["S", "4a", 0.2795, 0.0064, 0.9167], ["S", "4a", 0.4317, 0.3527, 0.1172], ["S", "4a", 0.472, 0.2421, 0.7958]], "relaxed_in": "r²SCAN+rVV10", "starting_structure": "a calculated one from the Alexandria database"}, "ground_state": {"method": "r²SCAN+rVV10", "program": "our DFT code", "energy_above_hull_meV_per_atom": 85, "magnetic_order": "none"}, "notes_on_the_results": {"notes": ["There are imaginary modes at 1 of the 6 wavevectors that were calculated. The lowest calculated mode is 20i cm⁻¹ at the zone-boundary point q = (1, 0, 0). It has 50% of its kinetic energy on S and 45% on As. So the crystal would probably distort at 0 K, unless zero-point motion prevents it. Heat can make such a structure stable, which harmonic phonons can't show.", "The sums over the modes don't count as values, since they need every mode to be real. With every imaginary mode, which is 0.6% of all, taken as a real one of the same size, the sums over the zone give a mean frequency of 180 cm⁻¹, a zero-point energy of 33.5 meV per atom, and at 298 K an entropy of 36.0 and a heat capacity of 23.0 J/(K·mol of atoms). The lowest gap in the spectrum runs from 198 to 204 cm⁻¹.", "The remaining notes are on the crystal's structure and ground state.", "Another structure of this formula, one from the Materials Project in space group P1, lies 19 meV per atom below the crystal."]}, "run_times": {"this_property": ["Our DFT code, r²SCAN+rVV10 single point, 190 runs: from 9 s (14 atoms, 96 k-points) to 78 s (28 atoms, 48 k-points) on 16 vCPUs, summing to 1.7 h.", "Our DFT code, r²SCAN DFPT permittivity and Born charges with their ground state (14 atoms, 45 k-points, further k-points of its own for the field's response): 75 s on 16 vCPUs (Intel Xeon).", "phonopy, phonon spectrum and thermal properties from given force constants (14 atoms): 5 s on 4 vCPUs (AMD EPYC).", "phonopy, phonon density of states from given force constants (14 atoms): 3 s on 4 vCPUs (AMD EPYC).", "phonopy, phonon dispersion from given force constants (14 atoms): 1 s on 4 vCPUs (AMD EPYC).", "Together these used 28 vCPU-hours."]}}